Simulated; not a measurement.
{"formula": "Nb2PtZn", "space_group": "Pmmm", "property": "optical response and colour of a metal", "method": {"name": "r²SCAN", "program": "dft", "known_error": "In our tests on 21 metals, its reflectance near 633 nm missed the measured one by 4 percentage points in the median, but by 19 to 28 in copper, TiN and AuAl₂, and in an earlier test by 38 in VN."}, "notes": ["The spectrum is that of independent particles, without local fields or spin–orbit coupling. The free electrons' damping isn't calculated, but taken as 0.1 eV. The transitions between bands are smeared by 0.1 eV, and their lifetimes, which would smooth peaks and dips, are left out.", "A reflectance is a flat surface's at normal incidence, and the colour is that of its mirror reflection in daylight. They and ε are means over polarisations. The film is free-standing and has that mean ε, and the sunlight is AM1.5G. The sphere is far smaller than the wavelength, and a value for a range is a mean over photon energy.", "The lowest plasmon is taken as the first energy at which ε₁ rises through zero with an ε₂ under 2, or under 5 if that zero is sharp. The strongest peak of energy loss can lie far higher. Over 8 eV ε₁ often grazes zero, so the plasmon can be many eV wide, and another zero could have counted. Its energy hasn't been tested against measurement."], "structure": {"cell": {"a": 2.796, "b": 4.099, "c": 5.594}, "sites": [["Nb", "2q", 0, 0, 0.2521], ["Pt", "1f", 0.5, 0.5, 0], ["Zn", "1h", 0.5, 0.5, 0.5]], "relaxed_in": "r²SCAN", "starting_structure": "a calculated one from the Alexandria database"}, "values": {"unscreened_plasma_energy_of_free_electrons_eV": 5.87, "least_unscreened_plasma_energy_over_polarisations_eV": 5.21, "polarisation_of_plasmon_and_onset": "along c", "lowest_plasmon_eV": 14.67, "interband_onset_eV": null, "reflectance_percent": {"450 nm": 54, "550 nm": 56, "633 nm": 56, "650 nm": 56}, "permittivity_at_633_nm": {"ε1": -0.79, "ε2": 23}, "interband_ε2": {"0.5 eV": 81, "0.75 eV": 52, "1 eV": 31, "1.25 eV": 27, "1.5 eV": 25, "2 eV": 22, "3 eV": 19, "5 eV": 9.3}, "plasmonic_quality_−ε1/ε2_at_633_nm": 0.04, "colour_CIELAB": {"L*": 79, "a*": 1, "b*": 2, "C*": 2}, "sunlight_absorbed_by_an_opaque_piece_percent": 37, "daylight_through_a_10_nm_film_percent": 21, "width_of_hyperbolic_range_eV": 0.0, "absorption_of_a_small_sphere_in_water_um2_per_um3": {"400 to 700 nm": 13, "700 to 1350 nm": 5.1}, "mean_interband_ε2_from_800_to_2500_nm": 40}, "ground_state": {"method": "r²SCAN", "program": "dft", "energy_above_hull_meV_per_atom": 77, "magnetic_order": "none"}, "notes_on_the_results": {"notes": ["The free electrons' plasma energy is 5.87 eV (6.0 along a, 5.2 along b and 6.3 along c). The plasmon is given for light polarised along c, where the crystal conducts best. That polarisation's ε₁ first rises through zero at 2.37 eV, but with an ε₂ of 19 that is too damped to count as a plasmon. The lowest zero that is sharp, or has little loss, is the plasmon at 14.67 eV.", "Up to 8 eV, the mean ε₂ of the transitions between bands has a local peak of 8.7 at 7.0 eV. For light polarised along c, the ε₂ of the transitions between bands is already over 1 at 0.3 eV, the lowest energy that is looked at, so no onset is given. A clear window, in which it stays under 1 just above the plasmon, is looked for only where the plasmon lies under 5 eV.", "At 633 nm, by axis, ε is −1.9 + 22i along a, 2.7 + 24i along b and −3.2 + 22i along c. Depending on the polarisation, it reflects 57% along a, 55% along b and 58% along c, a contrast of 4 points by the unrounded values.", "The absorption of a small sphere of it in water has no strong, clear peak between 0.5 and 5 eV, but rises to 50 μm² per μm³ by 5 eV. The sphere's plasmon needs ε₁ near −3.5 and a small ε₂.", "From 6.21 eV to 7.46 eV, ε₁ is negative for one polarisation and positive for another, and that is the widest of several such stretches. But to count as hyperbolic it has to be larger in size than ε₂ in both, and no such range is 0.05 eV wide. Within that stretch it comes nearest at 6.97 eV, where ε is −3.0 + 10i along a, 2.0 + 7.6i along b and −1.6 + 8.3i along c."]}, "run_times": {"this_property": ["r²SCAN single point with independent-particle optics (4 atoms, 924 k-points, 462-point k-mesh for the optics, 65 bands, k·p interpolation between the k-points): 37 s on 4 vCPUs (AMD EPYC)."]}}